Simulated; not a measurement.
{"formula": "Rh2Ir", "space_group": "P-3m1", "property": "relaxed structure and formation energy", "method": {"name": "r²SCAN", "program": "dft", "known_error": "On alloys and other crystals with few anions or none in our tests, it missed measured formation enthalpies by 0.05 eV per atom and volumes by 1.5% on average. Its competing phases and elements may have used any of our builds. Put on one zero, their energies agreed within 0.13 meV per atom in nine of ten, but about one magnetic run in fifty ended in another state."}, "notes": ["A learned potential took the relaxation's first steps, and DFT finished it. No distortion of lower symmetry was looked for, except any that an order of spins or orbitals brings, so the crystal may be unstable against one.", "The values with spin–orbit coupling rest on a further run, with no atom moved. All the others leave it out.", "The hull is built from a list of measured and predicted phases of these elements, in the same method. Most of those were relaxed by a learned potential and then loosely by DFT, which in a few left the potential's cell as it was.", "In our tests the cohesive energies of 22 transition metals missed by 0.4 eV per atom on average, and a compound carries its elements' errors in proportion.", "The states at the Fermi level are averaged over about 0.1 eV.", "The formation energy is relative to fcc Rh and fcc Ir."], "structure": {"cell": {"a": 2.697, "c": 6.609}, "sites": [["Rh", "2d", "1/3", "2/3", 0.3325], ["Ir", "1a", 0, 0, 0]], "relaxed_in": "r²SCAN", "before_relaxation": {"source": "a calculated one from the Alexandria database", "space_group": "P-3m1", "cell": {"a": 2.719, "c": 6.695}, "sites": [["Rh", "2d", "1/3", "2/3", 0.332], ["Ir", "1a", 0, 0, 0]]}}, "values": {"formation_energy_eV_per_atom": -0.016, "energy_above_hull_meV_per_atom": 9, "cohesive_energy_eV_per_atom": 6.02, "band_gap_eV": 0.0, "states_at_fermi_level_per_eV_per_atom": 1.05, "unenhanced_sommerfeld_coefficient_mJ_per_K2_per_mol_of_atoms": 2.48, "density_g_per_cm3": 15.87, "volume_Å3_per_atom": 13.88, "magnetic_order": "none", "formation_energy_with_spin_orbit_eV_per_atom": -0.024, "band_gap_with_spin_orbit_eV": 0.0, "states_at_fermi_level_with_spin_orbit_per_eV_per_atom": 1.06, "dimensions_of_bonding": 3, "is_polar": false, "nearest_neighbours_Å": {"Rh–Ir": 2.69}, "neighbours": {"Rh": "3 Ir at 2.69 Å and 9 Rh (6 at 2.70 and 3 at 2.71 Å) [cuboctahedron]", "Ir": "6 Rh at 2.69 Å and 6 Ir at 2.70 Å [cuboctahedron]"}, "lowest_mixture_of_other_formulas": [{"formula": "Rh3Ir2", "space_group": "C2/m", "share_of_atoms": 0.667, "formation_energy_eV_per_atom": -0.026, "structure_is_from": "our own calculations"}, {"formula": "Rh4Ir", "space_group": "I4/m", "share_of_atoms": 0.333, "formation_energy_eV_per_atom": -0.018, "structure_is_from": "Alexandria"}], "energy_above_that_mixture_meV_per_atom": 7}, "notes_on_the_results": {"notes": ["The crystal lies 9 meV per atom above another structure of this formula, one from Alexandria in space group Immm. That structure has a formation energy of −0.025 eV per atom and 13.9 Å³ per atom, and is listed with 3 atoms in its primitive cell. On its own mesh of k-points, that structure's gap is zero in r²SCAN.", "No lower state came from starting with parallel or opposed spins."]}, "run_times": {"relaxation_and_ground_state": ["The learned potential PET-MAD, first guess at the structure, which DFT may not use (3 atoms): 14 s on 4 vCPUs (AMD EPYC).", "r²SCAN single point, 16 runs: from 4 s (3 atoms, 243 k-points, spin-polarised) to 22 s (6 atoms, 486 k-points, spin-polarised, light settings) on 4 vCPUs, summing to 2.5 min.", "r²SCAN relaxation (3 atoms, 1,125 k-points, 4 steps): 6 s on 4 vCPUs (AMD EPYC).", "r²SCAN relaxation (3 atoms, 5,880 k-points, 5 steps): 15 s on 16 vCPUs (Intel Xeon).", "r²SCAN single point with band energies (3 atoms, 1,125 k-points, bands at 449 k-points): 8 s on 4 vCPUs (Intel Xeon).", "r²SCAN single point with density of states (3 atoms, 3,087 k-points): 17 s on 4 vCPUs (Intel Xeon).", "r²SCAN+SOC single point with density of states (3 atoms, 3,087 k-points): 16 s on 16 vCPUs (AMD EPYC).", "Together these used 21 vCPU-minutes."]}}